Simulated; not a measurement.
{"step": "SiCl2* → SiCl* + Cl*", "covered_by": "Si*, 20 in the cell, or 14.8 a nm²", "face": "Mo₃Si(110)", "about": "Part of a network of reactions for the thermal atomic layer deposition of Mo3Si on itself. The slab was cut from the crystal at rev-vdW-DF2's lattice (a = 4.891 Å), and is 6.7 Å thick, with its lowest 44% of atoms held and Si outermost. In rev-vdW-DF2 it had the lowest surface energy of 15 endings of 5 low-index faces that aren't polar, each in its smallest cell, at chemical potentials midway between those of the film's equilibria with its two neighbouring solids. In rev-vdW-DF2's tests of this slab with Cl, CO and an adatom, a finer k-mesh than the energies' moved an energy of adsorption by up to 0.008 eV (0.5%), a wider cell (where the site was the same) by 0.005 eV (0.3%), and more held layers by 0.05 eV (3.1%), where the percentages are of those energies' mean size.", "method": "Plane-wave PAW DFT in our DFT code. rev-vdW-DF2 made the structures and vibrations, from starts that learned potentials proposed, and r²SCAN+rVV10, optB88-vdW and RPBE are single points on those structures. optB88-vdW is close kin to rev-vdW-DF2, so their agreement shows little. RPBE has no dispersion, so it binds large fragments too weakly, to the slab and to each other. A star marks what is adsorbed. Energies are electronic, with no zero-point energy unless they say so. PET-MAD ran with D3 dispersion. The slab is Mo48Si24, with its lowest 32 atoms held, in a cell of 1.35 nm² by 25 Å, with a dipole correction. Its k-mesh is 2×2 shifted for structures and 3×3 shifted for energies, which are extrapolated from a Gaussian smearing of 0.2 eV. Each energy had a search for lower electronic states. rev-vdW-DF2's also tested for a magnet, and the other methods have spin only where it found one. In a bond or a structure the slab's atoms are marked (s) and the layer's (l), and z is from the slab's highest atom under the layer alone. Atoms count as bonded within 1.22 times the sum of their covalent radii plus 0.1 Å, and hollows of different stacking aren't told apart. Wavenumbers are with the slab held still, so by the reduced mass the stretch of a bond to one of its atoms is too low, by up to about half where that atom is much the lighter. The layer is held still too, so the stretch of a heavy atom's bond to one of its light atoms can be several times too low. The layer serves as the surface. Its atoms stay near their places in the lowest arrangement found in which all touch the slab, and none of the slab's moves by over about 1.8 Å. Each energy is taken against that layer alone. Whatever the equation names is added to the whole layer. Whether such a layer would form, or last at a process's temperature, isn't tested here. Each reactant and product is at its lowest found, in a cell of its own with the whole layer.", "the_layer_alone_in_rev-vdW-DF2": {"copies_by_their_bonds": {"Si to 3 Mo and 2 Si": 8, "Si to 2 Mo and 1 Si": 4, "Si to 1 Mo and 1 Si": 4, "Si to 2 Mo and 2 Si": 2, "Si to 1 Mo": 2}, "contacts_of_bonding_length_between_copies": {"Si–Si": 27}}, "search": "The learned potential PET-MAD began 18 scans and 40 guesses with the bonds half made, and refined the lowest. DFT tried 2 of its lowest paths, and a lower one may exist. Moves between sites are taken to be faster than the step.", "known_errors": ["Against 15 barriers of small molecules on Ru, Rh, Ir and NiAl, derived from measurements (three are those of functionals that match molecular beams, one of them RPBE), the mean absolute error was 0.41 eV (46% of the mean size) in rev-vdW-DF2, 0.50 (55%) in r²SCAN+rVV10, 0.35 (39%) in optB88-vdW and 0.16 (18%) in RPBE. On average rev-vdW-DF2 put the 7 from the gas 0.56 eV (77%) too low, the 5 splittings on the surface 0.29 eV (31%) too low and the 3 recombinations 0.28 eV (22%) too high. In rev-vdW-DF2, 29 differences between them of over 0.2 eV (0.87 on average) were 58% off, and 86% had the right sign. So rev-vdW-DF2 missed our pass mark (0.2 eV and 25%, with differences under 50% off and 85% right in sign). RPBE met it. Trends between faces are barely tested. No measured case had a halogen, a precursor or a large ligand, or was on Mo or a silicide.", "That check is of clean faces. Among spectators only two values were checked, water's binding among O on Ru and CO's barrier to burning among O on Rh (with 0.44 of a layer, against the measured 0.5), and the mean absolute error was 0.18 eV (20% of the mean size) in rev-vdW-DF2, 0.33 (37%) in r²SCAN+rVV10, 0.18 (21%) in optB88-vdW and 0.27 (30%) in RPBE. These are too few for a pass.", "A lower arrangement may exist. A fragment that is no step's reactant has seldom had such a start.", "Of 161 random states and tops on covered faces, a search twice as long from another seed found one lower by over 0.1 eV for 29 (18%), by 1.12 eV at most, and only a higher one for 25. It found one for 1 of the 2 that had none.", "In 14 random cases with no spin in the narrower cells, VASP's r²SCAN+rVV10 gave the saddles' heights over their two ends within 0.008 eV of this program's on average (1.0% of their mean size), and 0.04 eV at worst."], "outcome": "The top is a saddle that was converged on DFT's forces, with a negative curvature along its mode. DFT relaxations from its two sides gave the structures before and after it. Those could stop at 0.05 eV/Å, so either may be a shelf and no true minimum.", "top_above_the_reactants_eV": {"covered": {"rev-vdW-DF2": 0.45, "r²SCAN+rVV10": 0.48, "optB88-vdW": 0.52, "RPBE": 0.57, "range": "0.12 eV, 24% of their mean size (0.07 eV without RPBE)"}, "clean": {"rev-vdW-DF2": 0.42, "r²SCAN+rVV10": 0.46, "optB88-vdW": 0.44, "RPBE": 0.31}}, "top_above_the_free_molecule_eV": {"covered": {"rev-vdW-DF2": -1.42, "r²SCAN+rVV10": -1.74, "optB88-vdW": -1.33, "RPBE": -0.49, "range": "1.25 eV, 100% of their mean size (0.41 eV without RPBE)", "signs": "agree"}, "clean": {"rev-vdW-DF2": -1.96, "r²SCAN+rVV10": -2.21, "optB88-vdW": -1.89, "RPBE": -1.35}}, "top_above_the_products_eV": {"covered": {"rev-vdW-DF2": 0.45, "r²SCAN+rVV10": 0.44, "optB88-vdW": 0.72, "RPBE": 0.66, "range": "0.28 eV, 49% of their mean size (0.28 eV without RPBE)"}, "clean": {"rev-vdW-DF2": 0.41, "r²SCAN+rVV10": 0.48, "optB88-vdW": 0.39, "RPBE": 0.33}}, "reaction_energy_eV": {"covered": {"rev-vdW-DF2": 0.0, "r²SCAN+rVV10": 0.05, "optB88-vdW": -0.2, "RPBE": -0.09, "range": "0.25 eV, of values near zero (0.25 eV without RPBE)", "signs": "differ"}, "clean": {"rev-vdW-DF2": 0.01, "r²SCAN+rVV10": -0.02, "optB88-vdW": 0.05, "RPBE": -0.03}}, "rise_of_the_top_from_the_clean_face_eV": {"rev-vdW-DF2": 0.54, "r²SCAN+rVV10": 0.48, "optB88-vdW": 0.56, "RPBE": 0.86, "range": "0.38 eV, 62% of their mean size (0.08 eV without RPBE)", "signs": "agree"}, "rates": {"about": "By transition-state theory, at kT/h over the highest in free energy of the top and the two sides, with no tunnelling, diffusion or count of equivalent paths. Where two fragments meet, a constant is per site, and is to be multiplied by both coverages. The adsorbate's atoms vibrate harmonically on a rigid slab, with imaginary modes and those under 50 cm⁻¹ raised to that, which understates the entropy of what is loosely bound. They leave out the layer's own vibrations and the entropy of its arrangements.", "°C": [200, 300, 400], "forward": {"rev-vdW-DF2_zero_point_change_to_the_top_eV": -0.02, "rev-vdW-DF2_prefactor_over_the_top_at_300_°C_per_s": "2.1e+12", "log10_rate_constant_per_s": {"rev-vdW-DF2": [7.7, 8.5, 9.1], "r²SCAN+rVV10": [7.4, 8.2, 8.9], "optB88-vdW": [7.0, 7.9, 8.6], "RPBE": [6.4, 7.4, 8.2], "range": [1.3, 1.1, 0.9], "range_without_RPBE": [0.7, 0.6, 0.5]}}, "backward": {"rev-vdW-DF2_zero_point_change_to_the_top_eV": -0.01, "rev-vdW-DF2_prefactor_over_the_top_at_300_°C_per_s": "1.9e+12", "log10_rate_constant_per_s": {"rev-vdW-DF2": [7.6, 8.4, 9.0], "r²SCAN+rVV10": [7.8, 8.6, 9.1], "optB88-vdW": [4.7, 6.1, 7.0], "RPBE": [5.3, 6.6, 7.4], "range": [3.1, 2.5, 2.1], "range_without_RPBE": [3.1, 2.5, 2.1]}}, "from_the_gas": {"about": "Of an ideal gas that is trapped at every collision, and then either leaves or takes this step, on 15 sites a nm².", "collisions_per_site_and_s_at_10_Pa": [8100.0, 7400.0, 6800.0], "log10_chance_per_collision": {"rev-vdW-DF2": [0.0, 0.0, 0.0], "r²SCAN+rVV10": [0.0, 0.0, 0.0], "optB88-vdW": [0.0, 0.0, 0.0], "RPBE": [-0.5, -1.0, -1.5], "range": [0.5, 1.0, 1.5], "range_without_RPBE": [0.0, 0.0, 0.0]}}}, "in_rev-vdW-DF2": {"apart": {"SiCl2*": "Si to 3 Si", "Cl*": "Cl to 1 Si", "SiCl*": "Si to 4 Si"}, "along_the_path": {"before": {"eV_against_the_top_on_the_structures_mesh": -0.45, "parting_Si2–Cl3_Å": 2.09, "bonded": "Si to 3 Si"}, "top": {"eV_against_the_top_on_the_structures_mesh": 0.0, "parting_Si2–Cl3_Å": 2.38, "bonded": "Si to 3 Si; Cl to 1 Si"}, "after": {"eV_against_the_top_on_the_structures_mesh": -0.23, "parting_Si2–Cl3_Å": 3.17, "bonded": "Si to 4 Si; Cl to 1 Si"}}, "at_the_top": {"bonds_to_the_slab_Å": {"Si2–Si(l)": [2.38, 2.47, 2.51], "Cl3–Si(l)": [2.51]}, "own_bonds_Å": {"Cl1–Si2": 2.13, "Si2–Cl3": 2.38}, "bader_charge_e": -0.38, "bader_charges_e": {"Cl1": -0.72, "Si2": 0.98, "Cl3": -0.64}, "work_function_eV": {"the_layer_alone": 4.7, "with_it": 4.88}, "wavenumbers_cm-1": "69i 64 70 131 159 190 244 278 449", "structure_Å": "Cl1 0.00 0.00 4.08; Si2 -1.41 0.39 2.53; Cl3 -2.96 -1.06 3.60; Si(l) -3.09 1.21 0.87; Si(l) -1.16 -1.20 0.78; Si(l) -0.56 2.53 1.64; Si(l) -3.77 -2.42 1.65"}}, "doubts": ["Some of these results are doubtful; see the notes after them."], "notes_on_the_results": {"doubts": ["In rev-vdW-DF2 1 of 5 starts of SiCl2* didn't stay as they were. The lowest of those moved an atom of the surface by 1.7 Å, 0.09 eV below the given state, which may be short-lived.", "Cl* moves distant atoms of the slab or the layer by up to 1.19 Å, so its energy may include a change of the face itself."]}, "run_times": ["a search for a fragment's layers with the learned potential PET-MAD (104 atoms): 2,033 s on 16 vCPUs (AMD EPYC).", "anneals by molecular dynamics, and relaxations with a learned potential, and not DFT (92 atoms): 119 s on one shared H100.", "relaxations with a learned potential, and not DFT (92 atoms): 2 s on one shared H100.", "rev-vdW-DF2 relaxation of a slab in our DFT code, 5 runs (92 atoms): 64 to 107 s each on 16 vCPUs (AMD EPYC).", "rev-vdW-DF2 single point on a slab in our DFT code, with a search for lower electronic states, 4 runs (92 to 95 atoms): 17 to 764 s each on 16 vCPUs (AMD EPYC, Intel Xeon).", "a search for a fragment's poses with the learned potential PET-MAD (95 atoms): 699 s on 16 vCPUs (Intel Xeon).", "a search for a step's saddles with the learned potential PET-MAD (95 atoms): 613 s on 16 vCPUs (Intel Xeon).", "rev-vdW-DF2 search for a saddle and its ends in our DFT code, with the learned potential PET-MAD choosing the steps (95 atoms): 1,513 s on 16 vCPUs (AMD EPYC).", "r²SCAN+rVV10 single point on a slab in our DFT code, with a search for lower electronic states, 2 runs (92 to 95 atoms): 178 to 210 s each on 16 vCPUs (AMD EPYC, Intel Xeon).", "optB88-vdW single point on a slab in our DFT code, with a search for lower electronic states, 2 runs (92 to 95 atoms): 60 to 67 s each on 16 vCPUs (AMD EPYC).", "RPBE single point on a slab in our DFT code, with a search for lower electronic states, 2 runs (92 to 95 atoms): 62 to 129 s each on 16 vCPUs (Intel Xeon).", "rev-vdW-DF2 force constants of an adsorbate by finite differences in our DFT code (95 atoms): 676 s on 16 vCPUs (Intel Xeon)."]}